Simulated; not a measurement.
{"step": "Al(CH3)3* → Al(CH3)2* + CH3*", "covered_by": "F*, 24 in the cell, or 17.5 a nm²", "face": "γ-TiAl(110)", "about": "Part of a network of reactions for the thermal atomic layer deposition of TiAl on itself. The slab was cut from the crystal at rev-vdW-DF2's lattice (a = 2.808, c = 4.064 Å), and is 8.4 Å thick, with its lowest 57% of atoms held and Al outermost. Its indices are those of the usual four-atom cell, whose a is √2 times that one. In rev-vdW-DF2 it had the lowest surface energy, by only 1 to 3%, of 8 endings of 5 low-index faces that aren't polar, each in its smallest cell, at chemical potentials midway between those of the film's equilibria with its two neighbouring solids. In rev-vdW-DF2's tests of this slab with Cl, CO and an adatom, a finer k-mesh than the energies' moved an energy of adsorption by up to 0.02 eV (1.3%), a wider cell (where the site was the same) by 0.02 eV (1.4%), and more held layers by 0.09 eV (6.0%), where the percentages are of those energies' mean size. The film is taken to be this form of the crystal, though it may grow in another, or be amorphous. The clean slab has no moment in rev-vdW-DF2, but r²SCAN+rVV10 has a magnetic state that is 5 meV an atom lower, which isn't used.", "method": "Plane-wave PAW DFT in our DFT code. rev-vdW-DF2 made the structures and vibrations, from starts that learned potentials proposed, and r²SCAN+rVV10, optB88-vdW and RPBE are single points on those structures. optB88-vdW is close kin to rev-vdW-DF2, so their agreement shows little. RPBE has no dispersion, so it binds large fragments too weakly, to the slab and to each other. A star marks what is adsorbed. Energies are electronic, with no zero-point energy unless they say so. PET-MAD ran with D3 dispersion. The slab is Al48Ti36, with its lowest 48 atoms held, in a cell of 1.37 nm² by 27.5 Å, with a dipole correction. Its k-mesh is 2×2 shifted for structures and 3×3 for energies, which are extrapolated from a Gaussian smearing of 0.2 eV. Each energy had a search for lower electronic states. rev-vdW-DF2's also tested for a magnet, and the other methods have spin only where it found one. In a bond or a structure the slab's atoms are marked (s) and the layer's (l), and z is from the slab's highest atom under the layer alone. Atoms count as bonded within 1.22 times the sum of their covalent radii plus 0.1 Å, and hollows of different stacking aren't told apart. Wavenumbers are with the slab held still, so by the reduced mass the stretch of a bond to one of its atoms is too low, by up to about half where that atom is much the lighter. The layer is held still too, so the stretch of a heavy atom's bond to one of its light atoms can be several times too low. The layer's copies are spectators, and whatever the equation names is added to them. Every structure has that same count, which stay whole on the slab but are arranged anew, and its energy is taken against the layer alone, as its own search arranged it, which needn't be the lowest way. What is added can squeeze the spectators into the rest of a small cell, which can cost more than on a wide face at this coverage. Only a metal atom that is added, bare or in a complex, may bond to spectators, and not if one of its ligands is their like. Any other bond to one counts as another species, and so as another step. Whether such a layer would form, or last at a process's temperature, isn't tested here. Each reactant and product is at its lowest found, in a cell of its own with the whole layer. But Al(CH3)3* was sought by landing the free molecule, so a lower form may lie behind a barrier. A path may pass through such a form, and the values still count from the given one.", "the_layer_alone_in_rev-vdW-DF2": {"copies_by_their_bonds": {"F to 2 Al": 16, "F to 1 Al and 2 Ti": 8}, "copies_under_a_slab_atom": 2, "it_rebuilds_the_face": "It moves atoms of the slab by up to about 1.3 Å."}, "search": "The learned potential PET-MAD began 36 scans and 80 guesses with the bonds half made, tried tops in 96 further arrangements of the spectators, and refined the lowest. DFT tried 2 of its lowest paths, and a lower one may exist. Moves between sites, of the spectators too, are taken to be faster than the step.", "known_errors": ["Against 15 barriers of small molecules on Ru, Rh, Ir and NiAl, derived from measurements (three are those of functionals that match molecular beams, one of them RPBE), the mean absolute error was 0.41 eV (46% of the mean size) in rev-vdW-DF2, 0.50 (55%) in r²SCAN+rVV10, 0.35 (39%) in optB88-vdW and 0.16 (18%) in RPBE. On average rev-vdW-DF2 put the 7 from the gas 0.56 eV (77%) too low, the 5 splittings on the surface 0.29 eV (31%) too low and the 3 recombinations 0.28 eV (22%) too high. In rev-vdW-DF2, 29 differences between them of over 0.2 eV (0.87 on average) were 58% off, and 86% had the right sign. So rev-vdW-DF2 missed our pass mark (0.2 eV and 25%, with differences under 50% off and 85% right in sign). RPBE met it. Trends between faces are barely tested. No measured case had a halogen, a precursor or a large ligand, or was on Mo or a silicide.", "In all 26 whole reactions that were checked against tabulated enthalpies (of metal halides, carbonyls and RuO₄), all four methods put the way from the gaseous precursor to the film too far uphill, by a mean 1.6 to 1.9 eV a molecule (47% to 57% of the mean size). Their spread doesn't show this error, and how it's shared among the steps is unknown.", "That check is of clean faces. Among spectators only two values were checked, water's binding among O on Ru and CO's barrier to burning among O on Rh (with 0.44 of a layer, against the measured 0.5), and the mean absolute error was 0.18 eV (20% of the mean size) in rev-vdW-DF2, 0.33 (37%) in r²SCAN+rVV10, 0.18 (21%) in optB88-vdW and 0.27 (30%) in RPBE. These are too few for a pass.", "A lower arrangement may exist. A fragment that is no step's reactant has seldom had such a start.", "Of 161 random states and tops on covered faces, a search twice as long from another seed found one lower by over 0.1 eV for 29 (18%), by 1.12 eV at most, and only a higher one for 25. It found one for 1 of the 2 that had none.", "In 14 random cases with no spin in the narrower cells, VASP's r²SCAN+rVV10 gave the saddles' heights over their two ends within 0.008 eV of this program's on average (1.0% of their mean size), and 0.04 eV at worst."], "outcome": "The top is a saddle that was converged on DFT's forces, with a negative curvature along its mode. DFT relaxations from its two sides gave the structures before and after it. Those could stop at 0.05 eV/Å, so either may be a shelf and no true minimum.", "top_above_the_reactants_eV": {"covered": {"rev-vdW-DF2": 0.6, "r²SCAN+rVV10": 0.6, "optB88-vdW": 0.68, "RPBE": 0.96, "range": "0.36 eV, 51% of their mean size (0.08 eV without RPBE)"}, "clean": {"rev-vdW-DF2": 0.03, "r²SCAN+rVV10": 0.03, "optB88-vdW": 0.02, "RPBE": 0.02}}, "top_above_the_free_molecule_eV": {"covered": {"rev-vdW-DF2": -0.2, "r²SCAN+rVV10": -0.3, "optB88-vdW": -0.37, "RPBE": 0.66, "range": "1.03 eV, 269% of their mean size (0.17 eV without RPBE)", "signs": "differ, but only by RPBE's"}, "clean": {"rev-vdW-DF2": -0.95, "r²SCAN+rVV10": -1.17, "optB88-vdW": -0.92, "RPBE": -0.12}}, "top_above_the_products_eV": {"covered": {"rev-vdW-DF2": 1.9, "r²SCAN+rVV10": 1.94, "optB88-vdW": 1.99, "RPBE": 2.23, "range": "0.33 eV, 16% of their mean size (0.09 eV without RPBE)"}}, "reaction_energy_eV": {"covered": {"rev-vdW-DF2": -1.3, "r²SCAN+rVV10": -1.34, "optB88-vdW": -1.31, "RPBE": -1.27, "range": "0.07 eV, 5% of their mean size (0.04 eV without RPBE)", "signs": "agree"}}, "rise_of_the_top_from_the_clean_face_eV": {"rev-vdW-DF2": 0.76, "r²SCAN+rVV10": 0.87, "optB88-vdW": 0.55, "RPBE": 0.78, "range": "0.32 eV, 43% of their mean size (0.32 eV without RPBE)", "signs": "agree"}, "rates": {"about": "By transition-state theory, at kT/h over the highest in free energy of the top and the two sides, with no tunnelling, diffusion or count of equivalent paths. Where two fragments meet, a constant is per site, and is to be multiplied by both coverages. The adsorbate's atoms vibrate harmonically on a rigid slab, with imaginary modes and those under 50 cm⁻¹ raised to that, which understates the entropy of what is loosely bound. They leave out the layer's own vibrations and the entropy of its arrangements.", "°C": [200, 300, 400], "forward": {"rev-vdW-DF2_zero_point_change_to_the_top_eV": 0.03, "rev-vdW-DF2_prefactor_over_the_top_at_300_°C_per_s": "1.5e+12", "log10_rate_constant_per_s": {"rev-vdW-DF2": [5.5, 6.6, 7.4], "r²SCAN+rVV10": [5.4, 6.6, 7.4], "optB88-vdW": [4.6, 5.9, 6.8], "RPBE": [1.6, 3.4, 4.7], "range": [3.9, 3.2, 2.7], "range_without_RPBE": [0.9, 0.7, 0.6]}}, "backward": {"rev-vdW-DF2_zero_point_change_to_the_top_eV": -0.01, "rev-vdW-DF2_prefactor_over_the_top_at_300_°C_per_s": "2.2e+12", "log10_rate_constant_per_s": {"rev-vdW-DF2": [-7.8, -4.3, -1.8], "r²SCAN+rVV10": [-8.2, -4.6, -2.1], "optB88-vdW": [-8.7, -5.1, -2.5], "RPBE": [-11.3, -7.2, -4.3], "range": [3.5, 2.9, 2.5], "range_without_RPBE": [0.9, 0.8, 0.7]}}, "from_the_gas": {"about": "Of an ideal gas that is trapped at every collision, and then either leaves or takes this step, on 15 sites a nm². It assumes a free way to where the path begins, which may be a ready hole in the layer, so the real chance may be orders of magnitude lower.", "collisions_per_site_and_s_at_10_Pa": [9500.0, 8600.0, 8000.0], "log10_chance_per_collision_if_the_way_in_is_free": {"rev-vdW-DF2": [-4.1, -4.3, -4.3], "r²SCAN+rVV10": [-3.0, -3.3, -3.5], "optB88-vdW": [-2.3, -2.7, -3.0], "RPBE": [-13.3, -11.8, -10.7], "range": [11.0, 9.1, 7.7], "range_without_RPBE": [1.8, 1.6, 1.3]}}}, "in_rev-vdW-DF2": {"apart": {"Al(CH3)3*": "no bond to the slab; Al to a spectator's F", "Al(CH3)2*": "no bond to the slab; Al to a spectator's F (×2)", "CH3*": "C to 1 Al"}, "along_the_path": {"before": {"eV_against_the_top_on_the_structures_mesh": -0.18, "parting_Al1–C2_Å": 2.51, "bonded": "C to 1 Al; Al to a spectator's F"}, "top": {"eV_against_the_top_on_the_structures_mesh": 0.0, "parting_Al1–C2_Å": 3.57, "bonded": "C to 1 Al; Al to a spectator's F"}, "after": {"eV_against_the_top_on_the_structures_mesh": -0.93, "parting_Al1–C2_Å": 4.71, "bonded": "C to 1 Al; Al to a spectator's F (×2)"}}, "at_the_top": {"bonds_to_the_slab_Å": {"C2–Al(s)": [2.01]}, "own_bonds_Å": {"Al1–C6": 1.94, "Al1–C10": 1.94}, "bader_charge_e": 0.24, "bader_charges_e": {"Al1": 2.31, "C2": -0.62, "C6": -0.76, "C10": -0.76}, "work_function_eV": {"the_layer_alone": 4.82, "with_it": 3.91}, "wavenumbers_cm-1": "42i 33i 32 50 85 136 143 149 154 165 275 361 461 578 586 633 643 683 694 732 742 1153 1195 1196 1396 1397 1398 1403 1404 1427 2906 2939 2940 2996 3007 3008 3029 3030 3032", "to_the_nearest_spectators_Å": ["Al1–F(l) 1.75", "C2–F(l) 2.66", "H3–F(l) 2.71"], "structure_Å": "Al1 0.00 0.00 3.27; C2 0.63 3.17 1.76; H3 0.22 4.19 1.82; H4 1.33 3.05 2.62; H5 -0.21 2.48 1.89; C6 -1.82 0.10 3.93; H7 -1.87 0.21 5.02; H8 -2.37 -0.82 3.65; H9 -2.35 0.94 3.47; C10 1.75 -0.23 4.07; H11 1.93 0.51 4.86; H12 1.85 -1.23 4.53; H13 2.54 -0.12 3.32; Al(s) 1.71 2.80 0.11; F(l) 0.03 0.13 1.53; F(l) 2.17 4.70 0.21; F(l) -2.27 4.36 0.77"}}, "notes": ["Al(CH3)3* is bound differently on the clean face (Al to 4 Al and 1 Ti; C to 1 Al (×2)), so the two faces' values are of unlike states.", "The two faces' tops are bound in unlike ways, so their difference includes a change of path."], "doubts": ["The barrier to getting through the layer from the gas has no estimate here, and may be what limits this step.", "Some of these results are doubtful; see the notes after them."], "notes_on_the_results": {"doubts": ["Al(CH3)3*, with the layer, moves an atom of the slab by about 1.63 Å, so it doesn't simply lie on the face as that was cut.", "In rev-vdW-DF2 1 of 7 starts of Al(CH3)3* didn't stay as they were. The lowest of those moved an atom of the surface by 1.9 Å, 0.22 eV above the given state.", "In rev-vdW-DF2 2 of 5 starts of Al(CH3)3* on the clean face didn't stay as they were. The lowest of those became Al(CH3)* + 2 CH3*, 0.21 eV below the given state, which may be short-lived.", "Al(CH3)2*, with the layer, moves an atom of the slab by about 1.5 Å, so it doesn't simply lie on the face as that was cut.", "CH3*, with the layer, moves an atom of the slab by about 1.47 Å, so it doesn't simply lie on the face as that was cut.", "The top, with the layer, moves an atom of the slab by about 1.34 Å, so it doesn't simply lie on the face as that was cut."]}, "run_times": ["a search for a fragment's layers with the learned potential PET-MAD (116 atoms): 7,707 s on 16 vCPUs (AMD EPYC).", "anneals by molecular dynamics, and relaxations with a learned potential, and not DFT (108 atoms): 77 s on one shared H100.", "relaxations with a learned potential, and not DFT (108 atoms): 2 s on one shared H100.", "rev-vdW-DF2 relaxation of a slab in our DFT code, 5 runs (108 atoms): 86 to 126 s each on 16 vCPUs (AMD EPYC, Intel Xeon).", "rev-vdW-DF2 single point on a slab in our DFT code, with a search for lower electronic states, 4 runs (108 to 121 atoms): 22 to 1,550 s each on 16 vCPUs (AMD EPYC, Intel Xeon).", "a search for a fragment's poses with the learned potential PET-MAD (97 atoms): 925 s on 16 vCPUs (Intel Xeon).", "a search for a step's saddles with the learned potential PET-MAD, 2 runs (97 to 121 atoms): 1,111 to 4,675 s each on 16 vCPUs (AMD EPYC, Intel Xeon).", "a search for a fragment's poses among spectators with the learned potential PET-MAD (121 atoms): 1,656 s on 16 vCPUs (AMD EPYC).", "rev-vdW-DF2 search for a saddle and its ends in our DFT code, with the learned potential PET-MAD choosing the steps (121 atoms): 889 s on 16 vCPUs (AMD EPYC).", "r²SCAN+rVV10 single point on a slab in our DFT code, with a search for lower electronic states, 2 runs (108 to 121 atoms): 431 to 893 s each on 16 vCPUs (Intel Xeon).", "optB88-vdW single point on a slab in our DFT code, with a search for lower electronic states, 2 runs (108 to 121 atoms): 52 to 231 s each on 16 vCPUs (AMD EPYC, Intel Xeon).", "RPBE single point on a slab in our DFT code, with a search for lower electronic states, 2 runs (108 to 121 atoms): 73 to 99 s each on 16 vCPUs (Intel Xeon).", "rev-vdW-DF2 force constants of an adsorbate by finite differences in our DFT code, 3 runs (121 atoms): 396 to 1,256 s each on 16 vCPUs (AMD EPYC, Intel Xeon)."]}